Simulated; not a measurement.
{"step": "Al(dmap)(CH3)2* → Al(CH3)2* + dmap*", "abbreviations": {"dmap": "1-dimethylamino-2-propoxide, C5H12NO"}, "face": "NiAl(110)", "about": "Part of a network of reactions for the thermal atomic layer deposition of NiAl on itself. The slab was cut from the crystal at rev-vdW-DF2's lattice (a = 2.881 Å), and is 6.2 Å thick, with its lowest 50% of atoms held and Al and Ni outermost. In rev-vdW-DF2 it had the lowest surface energy of 8 endings of 5 low-index faces that aren't polar, each in its smallest cell, at chemical potentials midway between those of the film's equilibria with its two neighbouring solids. In rev-vdW-DF2's tests of this slab with Cl, CO and an adatom, a finer k-mesh than the energies' moved an energy of adsorption by up to 0.02 eV (1.2%), a wider cell (where the site was the same) by 0.01 eV (1.1%), and more held layers by 0.04 eV (2.9%), where the percentages are of those energies' mean size.", "method": "Plane-wave PAW DFT in our DFT code. rev-vdW-DF2 made the structures and vibrations, from starts that learned potentials proposed, and r²SCAN+rVV10, optB88-vdW and RPBE are single points on those structures. optB88-vdW is close kin to rev-vdW-DF2, so their agreement shows little, and RPBE has no dispersion, so it binds large fragments too weakly. A star marks what is adsorbed. Each fragment is alone in its cell on a clean face, where a film that grows is crowded and rough. Energies are electronic, with no zero-point energy unless they say so. The slab is Al56Ni56, with its lowest 56 atoms held, in a cell of 1.64 nm² by 25 Å, with a dipole correction. Its k-mesh is 2×2 shifted for structures and 3×3 for energies, which are extrapolated from a Gaussian smearing of 0.2 eV. Each energy had a search for lower electronic states. rev-vdW-DF2's also tested for a magnet, and the other methods have spin only where it found one. Wavenumbers are with the slab held still, so by the reduced mass the stretch of a bond to one of its atoms is too low, by up to about half where that atom is much the lighter. Reactants and products are each at their lowest found, and apart, from runs that aren't among those timed here. Free molecules and solids were relaxed in rev-vdW-DF2 too, in cells and meshes of their own, and each method has one cutoff for them and the slab. Atoms count as bonded within 1.22 times the sum of their covalent radii plus 0.1 Å, and hollows of different stacking aren't told apart.", "search": "The learned potential PET-MAD began 32 scans, and refined the lowest, which it also tried at 24 other places. Another learned potential climbed from 32 copies of the lowest tops. DFT tried 3 of the lowest paths, and a lower one may exist. Moves between sites and conformers are taken to be faster than the step. One calculator jumped between all these structures, which is the likely cause of any warning on its trajectory's energy.", "known_errors": ["Against 15 barriers of small molecules on Ru, Rh, Ir and NiAl, derived from measurements (three are those of functionals that match molecular beams, one of them RPBE), the mean absolute error was 0.41 eV (46% of the mean size) in rev-vdW-DF2, 0.50 (55%) in r²SCAN+rVV10, 0.35 (39%) in optB88-vdW and 0.16 (18%) in RPBE. On average rev-vdW-DF2 put the 7 from the gas 0.56 eV (77%) too low, the 5 splittings on the surface 0.29 eV (31%) too low and the 3 recombinations 0.28 eV (22%) too high. In rev-vdW-DF2, 29 differences between them of over 0.2 eV (0.87 on average) were 58% off, and 86% had the right sign. So rev-vdW-DF2 missed our pass mark (0.2 eV and 25%, with differences under 50% off and 85% right in sign). RPBE met it. Trends between faces are barely tested. No measured case had a halogen, a precursor or a large ligand, or was on Mo or a silicide.", "In all 26 whole reactions that were checked against tabulated enthalpies (of metal halides, carbonyls and RuO₄), all four methods put the way from the gaseous precursor to the film too far uphill, by a mean 1.6 to 1.9 eV a molecule (47% to 57% of the mean size). Their spread doesn't show this error, and how it's shared among the steps is unknown.", "A random 162 steps were searched again on PET-MAD alone, about three times as hard and from another seed. In rev-vdW-DF2 its top was over 0.1 eV lower (about 14% of a typical barrier) in 24, and that much higher in 11. Only 10 of the lower ones were converged saddles that lead to the products, and those were at most 0.5 eV lower.", "As a test of the program alone, VASP made r²SCAN+rVV10 single points on the same structures for 1099 steps of smaller fragments without spin. Its barriers differed from our DFT code's by a mean 0.004 eV (0.6% of their mean size), and by at most 0.03."], "outcome": "The top is a saddle that was converged on DFT's forces, with a negative curvature along its mode. DFT relaxations from its two sides gave the structures before and after it. Those could stop at 0.05 eV/Å, so either may be a shelf and no true minimum. It's the highest point of a path of several stages, not all of which DFT followed.", "top_above_the_reactants_eV": {"r²SCAN+rVV10": 1.27, "optB88-vdW": 1.33, "RPBE": 1.08}, "top_above_the_free_molecule_eV": {"r²SCAN+rVV10": -0.27, "optB88-vdW": -0.24, "RPBE": 1.31, "signs": "differ, but only by RPBE's"}, "reaction_energy_eV": {"rev-vdW-DF2": 0.39, "r²SCAN+rVV10": 0.33, "optB88-vdW": 0.46, "RPBE": 0.33, "range": "0.13 eV, 34% of their mean size (0.13 eV without RPBE)", "signs": "agree"}, "rates": {"about": "By transition-state theory, at kT/h over the highest in free energy of the top and the two sides, with no tunnelling, diffusion or count of equivalent paths. Where two fragments meet, a constant is per site, and is to be multiplied by both coverages. The adsorbate's atoms vibrate harmonically on a rigid slab, with imaginary modes and those under 50 cm⁻¹ raised to that, which understates the entropy of what is loosely bound.", "°C": [200, 300, 400], "forward": {"rev-vdW-DF2_zero_point_change_to_the_top_eV": -0.05, "rev-vdW-DF2_prefactor_over_the_top_at_300_°C_per_s": "7.6e+13", "log10_rate_constant_per_s": {"rev-vdW-DF2": [0.7, 3.0, 4.7], "r²SCAN+rVV10": [0.9, 3.2, 4.8], "optB88-vdW": [0.2, 2.6, 4.4], "RPBE": [2.8, 4.8, 6.2], "range": [2.6, 2.2, 1.8], "range_without_RPBE": [0.7, 0.6, 0.4]}}, "backward": {"rev-vdW-DF2_zero_point_change_to_the_top_eV": -0.02, "rev-vdW-DF2_prefactor_over_the_top_at_300_°C_per_s": "3.2e+12", "log10_rate_constant_per_s": {"rev-vdW-DF2": [3.2, 4.9, 6.0], "r²SCAN+rVV10": [2.7, 4.4, 5.7], "optB88-vdW": [3.5, 5.1, 6.2], "RPBE": [4.8, 6.1, 7.1], "range": [2.1, 1.7, 1.4], "range_without_RPBE": [0.8, 0.7, 0.5]}}, "from_the_gas": {"about": "Of an ideal gas that is trapped at every collision, and then either leaves or takes this step, on 15 sites a nm².", "collisions_per_site_and_s_at_10_Pa": [6400.0, 5800.0, 5400.0], "log10_chance_per_collision": {"rev-vdW-DF2": [-3.1, -3.3, -3.4], "r²SCAN+rVV10": [-1.8, -2.2, -2.4], "optB88-vdW": [-2.2, -2.5, -2.7], "RPBE": [-18.6, -16.1, -14.2], "range": [16.8, 13.9, 11.8], "range_without_RPBE": [1.3, 1.1, 1.0]}}}, "in_rev-vdW-DF2": {"apart": {"Al(dmap)(CH3)2*": "Al to 2 Al and 1 Ni; O to 1 Al; N to 1 Al", "Al(CH3)2*": "Al to 2 Al and 2 Ni", "dmap*": "O to 2 Al and 1 Ni; N to 1 Al"}, "along_the_path": {"before": {"eV_against_the_top_on_the_structures_mesh": -0.52, "parting_Al1–N20_Å": 2.19, "bonded": "Al to 1 Ni; O to 1 Al and 1 Ni"}, "top": {"eV_against_the_top_on_the_structures_mesh": 0.0, "parting_Al1–N20_Å": 4.07, "bonded": "Al to 2 Al and 2 Ni; O to 1 Al and 1 Ni"}, "after": {"eV_against_the_top_on_the_structures_mesh": -0.36, "parting_Al1–N20_Å": 4.37, "bonded": "Al to 2 Al and 2 Ni; O to 1 Al and 1 Ni; N to 1 Al"}}, "at_the_top": {"bonds_to_the_slab_Å": {"Al1–Ni(s)": [2.53, 2.62], "Al1–Al(s)": [2.92, 2.98], "O16–Al(s)": [1.81], "O16–Ni(s)": [2.11]}, "own_bonds_Å": {"Al1–C2": 2.0, "Al1–C6": 2.0, "C10–C14": 1.52, "C14–O16": 1.44, "C14–C17": 1.54, "C17–N20": 1.46, "N20–C21": 1.46, "N20–C25": 1.46}, "bader_charge_e": -0.39, "bader_charges_e": {"Al1": 1.9, "C2": -0.7, "C6": -0.71, "C10": 0.02, "C14": 0.47, "O16": -1.3, "C17": 0.33, "N20": -0.96, "C21": 0.33, "C25": 0.33}, "work_function_eV": {"clean": 4.87, "with_it": 4.4}, "d_band_centre_of_the_bonded_atoms_when_clean_eV": -1.54, "largest_move_of_a_slab_atom_Å": 0.25, "wavenumbers_cm-1": "67i 60i 40 52 59 68 82 94 104 124 142 147 159 172 190 221 225 237 242 276 283 337 372 413 439 517 536 555 586 624 631 640 705 778 849 892 921 1003 1027 1039 1071 1079 1113 1139 1155 1163 1188 1249 1262 1309 1326 1346 1365 1385 1389 1389 1392 1398 1406 1423 1426 1430 1438 1444 1454 1460 2798 2804 2819 2829 2908 2916 2916 2943 2958 2977 2981 2997 3002 3003 3004 3004 3046 3074"}}, "notes": ["Whatever has over nine atoms other than H is in a wider cell than the rest. Each energy is taken against its own cell's clean slab.", "In RPBE the reactant lies above the free molecule at this structure, so that method's rates here mean little.", "No barrier was sought between the gas and its adsorbed state."], "run_times": ["a search for a fragment's poses with the learned potential PET-MAD (140 atoms): 1,595 s on 16 vCPUs (AMD EPYC).", "a search for a step's saddles with the learned potential PET-MAD (140 atoms): 3,851 s on 16 vCPUs (AMD EPYC).", "rev-vdW-DF2 search for a saddle and its ends in our DFT code, with the learned potential PET-MAD choosing the steps, 2 runs (140 atoms): 2,087 to 9,829 s each on 16 vCPUs (AMD EPYC).", "rev-vdW-DF2 relaxation of a slab in our DFT code (112 atoms): 39 s on 16 vCPUs (AMD EPYC).", "rev-vdW-DF2 single point on a slab in our DFT code, with a search for lower electronic states, 3 runs (112 to 140 atoms): 30 to 616 s each on 16 vCPUs (AMD EPYC).", "r²SCAN+rVV10 single point on a slab in our DFT code, with a search for lower electronic states, 2 runs (112 to 140 atoms): 181 to 348 s each on 16 vCPUs (AMD EPYC).", "optB88-vdW single point on a slab in our DFT code, with a search for lower electronic states, 2 runs (112 to 140 atoms): 49 to 110 s each on 16 vCPUs (AMD EPYC).", "RPBE single point on a slab in our DFT code, with a search for lower electronic states, 2 runs (112 to 140 atoms): 39 to 101 s each on 16 vCPUs (AMD EPYC).", "searches for saddles and their ends with a learned potential, and not DFT (140 atoms): 38 s on one shared H100.", "rev-vdW-DF2 force constants of an adsorbate by finite differences in our DFT code, 5 runs (140 atoms): 1,168 to 2,014 s each on 16 vCPUs (AMD EPYC)."]}